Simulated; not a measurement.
{"material": "PdAs₂ on AlGaN₂(0001)", "family": "contacts to nitride semiconductors", "design": {"semiconductor": "AlGaN2", "face": "(0001)", "contact": "PdAs2"}, "name": "PdAs₂ on AlGaN₂(0001)", "semiconductor": "AlGaN2", "semiconductor_face": "(0001)", "contact": "PdAs2", "contact_structure": "relaxed from COD 9012346", "contact_space_group": "Pa-3", "spin": "none, so any magnetic order is left out", "terminating_element": null, "segregated_element": null, "method": "Periodic cells of alternating semiconductor and contact, each with two interfaces and its own orientation of the contact, which takes the strain. The learned potential PET-MAD chose each cell's endings and arrangement. Our DFT code then relaxed all but the semiconductor's middle in r²SCAN (PAW, 480 eV). A barrier joins r²SCAN's Fermi level to the bulk's HSE06 band edges through the electrostatic potential in that middle, with spin–orbit coupling in the valence edge. It is the named face's, and the interface energy is the mean of that face's and the opposite one's. The interface energy is against the bulk semiconductor and the strained contact, whose strain energy is the learned potential's, at the chemical potentials given, which are in the middle of any range that is left free, and against the pure element for any added atoms. That with no reservoir has each cell at the potentials that favour it least, of those that the two crystals allow with the difference between the two mixed elements held as given. A relaxation has settled once its forces are under 0.12 eV/Å and the next step promises under 0.03 eV, or once they are under 0.35 eV/Å and two steps have gained under 0.03 eV.", "check_against_measurements": {"summary": "This method failed its comparison with measurements on such contacts. Against published electron barriers of 13 contacts on GaN and AlN, it was 1.16 eV off (root mean square), though studies of n-type and p-type layers differ by more than that among themselves. Within one study, the difference between two contacts was 1.00 eV off, which is worse than the 0.42 eV of predicting none. AlGaN₂, BN, most compounds and interface energies are unchecked. That comparison came before the search was made to favour stoichiometric faces, and a rerun of most of its cases was still worse than predicting none. The calculated gaps of GaN and AlN are 3.15 and 5.61 eV, against a measured 3.43 (Liu et al., MRS Proceedings) and 6.02 (Physical Review B 82, 075208, 2010). So these values are this method's, and aren't known to be a real contact's.", "properties": {}}, "notes": ["across this face the ordered alloy is a stack of pure planes, and each face is tried with only three of its four endings, so which parent compound's layer the contact meets, and a surplus of up to a plane, needn't be a preference", "on this polar face the barrier is rough, as the potential's slope in the semiconductor's middle is followed in a straight line to the face", "arsenic's chemical potential is against its layers as r²SCAN relaxed them, which lie much further apart than in grey arsenic", "every interface is clean and at 0 K; the search lets the outer 3 to 4 Å of each crystal mix, which for a reactive metal can take up most or all of the contact, as that may be only 11 Å thick", "the search is short and can miss the lowest arrangement, and the barriers have no image lowering or band bending", "the k-mesh is shifted to leave out the zone's centre, so states at a band's very edge aren't sampled; a negative barrier means that the Fermi level lies in the band, and its size is rough", "VASP supplied the band edges' small steps from the k-mesh to the true extrema, and the spin–orbit shift", "the two mixed elements' chemical potentials differ as the energies of formation of AlN and GaN do, or as nearly as the contact allows", "in choosing the cells, any more or less N than a stoichiometric face has was priced at whichever end of the semiconductor's range of chemical potentials favours it least", "AlGaN₂ is an ordered crystal, which stands for the alloy with equal parts", "the search could add or remove outer atoms, so the element that meets the contact needn't be the one that usually ends this face"], "electron_barrier_eV": 0.96, "hole_barrier_eV": 3.23, "hse06_band_gap_eV": 4.18, "interface_energy_J_per_m2": 1.84, "interface_energy_with_no_reservoir_J_per_m2": 1.89, "values_are": "means over the cells", "cells_without_a_result": 0, "barrier_standard_error_eV": 0.16, "barrier_standard_error_is": "from the 0.27 eV by which such a contact's cells usually scatter", "chemical_potentials_against_the_elements_eV": {"Al": -2.6, "Ga": -0.65, "N": -0.65, "Pd": -0.52, "As": -0.26}, "cells": [{"contact_face": "(111)", "contact_strains_percent": [-2.4, -2.4], "area_angstrom2": 60.0, "formula": "Al28As31Ga35N63Pd16", "electron_barrier_eV": 0.86, "hole_barrier_eV": 3.33, "interface_energy_J_per_m2": 1.84, "rough_electron_barrier_at_the_opposite_face_eV": 3.17, "k_mesh": [4, 4, 1], "largest_force_eV_per_angstrom": 0.099, "relaxation_settled": true, "thickest_mixed_layer_angstrom": 0.0, "contact_atoms": 47, "contact_atoms_over_3.6_angstrom_from_the_semiconductors": 32, "structure_from_the_learned_potential": {"lattice_angstrom": [[-1.573, -8.172, 0.0], [6.291, -5.448, 0.0], [0.294, -0.022, 37.692]], "species": ["As", "As", "As", "As", "As", "As", "As", "Pd", "Pd", "Pd", "Pd", "As", "N", "N", "N", "N", "N", "N", "N", "Ga", "Ga", "Ga", "Ga", "Ga", "Ga", "Ga", "N", "N", "N", "N", "N", "N", "N", "Al", "Al", "Al", "Al", "Al", "Al", "Al", "N", "N", "N", "N", "N", "N", "N", "Ga", "Ga", "Ga", "Ga", "Ga", "Ga", "Ga", "N", "N", "N", "N", "N", "N", "N", "Al", "Al", "Al", "Al", "Al", "Al", "Al", "N", "N", "N", "N", "N", "N", "N", "Ga", "Ga", "Ga", "Ga", "Ga", "Ga", "Ga", "N", "N", "N", "N", "N", "N", "N", "Al", "Al", "Al", "Al", "Al", "Al", "Al", "N", "N", "N", "N", "N", "N", "N", "Ga", "Ga", "Ga", "Ga", "Ga", "Ga", "Ga", "N", "N", "N", "N", "N", "N", "N", "Al", "Al", "Al", "Al", "Al", "Al", "Al", "N", "N", "N", "N", "N", "N", "N", "Ga", "Ga", "Ga", "Ga", "Ga", "Ga", "Ga", "As", "As", "As", "As", "As", "As", "Pd", "Pd", "Pd", "Pd", "As", "As", "As", "As", "As", "As", "As", "As", "Pd", "Pd", "Pd", "Pd", "As", "As", "As", "As", "As", "As", "As", "As", "Pd", "Pd", "Pd", "Pd", "As"], "cartesian_positions_angstrom": [[-0.422, -3.39, -14.597], [3.14, -4.131, -14.597], [0.428, -8.847, -14.595], [5.054, -6.698, -13.763], [2.688, -9.21, -13.762], [1.697, -5.907, -13.764], [4.719, -11.808, -13.091], [2.424, -11.302, -12.534], [0.017, -4.63, -12.534], [-0.866, -8.601, -12.533], [3.148, -7.27, -12.303], [1.571, -2.729, -12.115], [1.605, -8.13, -10.552], [3.165, -5.5, -10.553], [0.004, -5.385, -10.506], [3.086, -10.928, -10.507], [-1.519, -8.212, -10.506], [4.661, -8.166, -10.55], [1.572, -2.725, -10.274], [4.717, -11.806, -9.948], [3.124, -9.096, -9.903], [1.571, -6.333, -9.902], [4.738, -6.367, -9.902], [-0.108, -3.612, -9.801], [0.072, -8.999, -9.8], [3.18, -3.737, -9.8], [4.718, -11.805, -7.93], [1.568, -6.351, -7.893], [3.142, -9.088, -7.893], [4.726, -6.356, -7.893], [-0.018, -3.624, -7.853], [0.016, -9.07, -7.852], [3.146, -3.652, -7.852], [3.154, -10.898, -7.333], [-0.006, -5.456, -7.333], [4.715, -13.612, -7.333], [1.588, -8.162, -7.318], [4.701, -8.165, -7.318], [3.147, -5.468, -7.318], [1.572, -2.725, -7.316], [3.148, -10.897, -5.426], [1.576, -8.169, -5.416], [-0.004, -5.45, -5.426], [4.712, -8.169, -5.416], [3.144, -5.454, -5.416], [1.572, -2.724, -5.417], [-0.002, 0.004, -5.426], [3.147, -3.634, -4.768], [-0.0, -9.077, -4.768], [4.717, -11.804, -4.764], [3.145, -9.082, -4.763], [1.57, -6.354, -4.763], [-0.004, -3.633, -4.768], [4.719, -6.355, -4.763], [3.145, -3.632, -2.798], [0.0, -9.08, -2.798], [4.718, -11.804, -2.798], [3.145, -9.08, -2.798], [1.573, -6.356, -2.798], [0.0, -3.632, -2.798], [4.718, -6.356, -2.798], [3.145, -10.896, -2.226], [1.573, -8.172, -2.226], [0.0, -5.448, -2.226], [4.718, -8.172, -2.226], [3.145, -5.448, -2.226], [1.573, -2.724, -2.226], [0.0, 0.0, -2.226], [3.145, -10.896, -0.334], [1.573, -8.172, -0.334], [0.0, -5.448, -0.334], [4.718, -8.172, -0.334], [3.145, -5.448, -0.334], [1.573, -2.724, -0.334], [0.0, 0.0, -0.334], [3.145, -3.632, 0.334], [0.0, -9.08, 0.334], [4.718, -11.804, 0.334], [3.145, -9.08, 0.334], [1.573, -6.356, 0.334], [0.0, -3.632, 0.334], [4.718, -6.356, 0.334], [3.145, -3.632, 2.3], [0.0, -9.08, 2.3], [4.718, -11.804, 2.3], [3.145, -9.08, 2.3], [1.573, -6.356, 2.3], [0.0, -3.632, 2.3], [4.718, -6.356, 2.3], [3.145, -10.896, 2.872], [1.573, -8.172, 2.872], [0.0, -5.448, 2.872], [4.718, -8.172, 2.872], [3.145, -5.448, 2.872], [1.573, -2.724, 2.872], [0.0, 0.0, 2.872], [3.145, -10.895, 4.773], [1.568, -8.171, 4.781], [0.001, -5.448, 4.772], [4.714, -8.173, 4.775], [3.144, -5.445, 4.775], [1.572, -2.721, 4.791], [0.001, 0.001, 4.778], [3.153, -3.632, 5.422], [-0.002, -9.073, 5.425], [4.719, -11.8, 5.414], [3.142, -9.082, 5.418], [1.572, -6.352, 5.417], [-0.007, -3.637, 5.416], [4.717, -6.356, 5.41], [4.719, -11.798, 7.389], [4.722, -6.353, 7.385], [3.139, -9.083, 7.401], [1.574, -6.352, 7.398], [-0.011, -3.647, 7.404], [3.162, -3.636, 7.415], [-0.004, -9.069, 7.453], [1.568, -2.748, 7.895], [4.707, -8.163, 7.933], [6.261, -5.419, 7.942], [1.594, -8.152, 7.941], [-0.004, -5.469, 7.963], [3.152, -5.463, 7.945], [3.17, -10.892, 7.966], [4.676, -8.151, 9.828], [1.556, -2.744, 9.819], [-0.0, -5.488, 9.878], [4.695, -13.576, 9.884], [1.573, -8.15, 9.896], [3.163, -5.482, 9.852], [3.201, -10.899, 9.89], [-0.021, -9.082, 10.177], [-0.04, -3.653, 10.417], [3.18, -3.642, 10.421], [3.133, -9.084, 10.552], [1.584, -6.329, 10.595], [4.73, -6.362, 10.575], [4.746, -11.798, 10.721], [-0.725, -3.564, 12.727], [2.782, -3.772, 12.758], [3.147, -9.233, 13.041], [5.338, -6.628, 13.018], [1.806, -5.927, 13.094], [-1.331, -6.514, 13.448], [3.376, -7.225, 14.518], [-0.566, -8.66, 14.431], [2.72, -11.33, 14.514], [0.175, -4.655, 14.618], [1.788, -2.726, 15.025], [4.93, -8.659, 15.959], [1.381, -7.964, 15.865], [3.908, -5.217, 15.902], [6.136, -5.664, 16.709], [3.507, -10.426, 16.707], [0.696, -5.821, 16.722], [1.874, -2.764, 17.522], [-0.483, -2.287, 18.117], [1.857, -9.125, 18.092], [2.652, -5.024, 18.103], [-1.275, -6.382, 18.134], [3.433, -7.298, 18.677], [0.253, -7.807, 19.505], [4.595, -4.281, 19.503], [-0.813, -4.351, 19.511], [1.419, -4.77, 20.306], [0.347, -1.35, 20.309], [2.266, -10.308, 20.298], [3.44, -7.292, 21.104], [1.098, -6.836, 21.681], [5.009, -5.493, 21.683], [4.212, -9.551, 21.682], [1.87, -2.753, 21.721], [-1.278, -6.385, 22.21]]}, "structure_relaxed_in_r2scan": {"lattice_angstrom": [[-1.573, -8.172, 0.0], [6.291, -5.448, 0.0], [0.276, -0.01, 37.679]], "species": ["As", "As", "As", "As", "As", "As", "As", "Pd", "Pd", "Pd", "Pd", "As", "N", "N", "N", "N", "N", "N", "N", "Ga", "Ga", "Ga", "Ga", "Ga", "Ga", "Ga", "N", "N", "N", "N", "N", "N", "N", "Al", "Al", "Al", "Al", "Al", "Al", "Al", "N", "N", "N", "N", "N", "N", "N", "Ga", "Ga", "Ga", "Ga", "Ga", "Ga", "Ga", "N", "N", "N", "N", "N", "N", "N", "Al", "Al", "Al", "Al", "Al", "Al", "Al", "N", "N", "N", "N", "N", "N", "N", "Ga", "Ga", "Ga", "Ga", "Ga", "Ga", "Ga", "N", "N", "N", "N", "N", "N", "N", "Al", "Al", "Al", "Al", "Al", "Al", "Al", "N", "N", "N", "N", "N", "N", "N", "Ga", "Ga", "Ga", "Ga", "Ga", "Ga", "Ga", "N", "N", "N", "N", "N", "N", "N", "Al", "Al", "Al", "Al", "Al", "Al", "Al", "N", "N", "N", "N", "N", "N", "N", "Ga", "Ga", "Ga", "Ga", "Ga", "Ga", "Ga", "As", "As", "As", "As", "As", "As", "Pd", "Pd", "Pd", "Pd", "As", "As", "As", "As", "As", "As", "As", "As", "Pd", "Pd", "Pd", "Pd", "As", "As", "As", "As", "As", "As", "As", "As", "Pd", "Pd", "Pd", "Pd", "As"], "cartesian_positions_angstrom": [[-0.42, -3.356, -14.609], [3.115, -4.14, -14.602], [0.459, -8.872, -14.613], [5.049, -6.663, -13.758], [2.712, -9.228, -13.754], [1.668, -5.921, -13.76], [4.72, -11.822, -13.111], [2.422, -11.326, -12.543], [-0.004, -4.621, -12.546], [-0.843, -8.602, -12.556], [3.141, -7.272, -12.28], [1.575, -2.73, -12.109], [1.608, -8.124, -10.533], [3.167, -5.498, -10.54], [0.0, -5.379, -10.501], [3.084, -10.931, -10.499], [-1.512, -8.211, -10.506], [4.656, -8.166, -10.549], [1.571, -2.726, -10.268], [4.718, -11.807, -9.95], [3.12, -9.102, -9.897], [1.566, -6.327, -9.897], [4.748, -6.364, -9.904], [-0.106, -3.611, -9.798], [0.071, -9.0, -9.796], [3.179, -3.731, -9.792], [4.718, -11.804, -7.931], [1.566, -6.347, -7.889], [3.144, -9.09, -7.889], [4.728, -6.354, -7.894], [-0.02, -3.621, -7.85], [0.018, -9.069, -7.848], [3.146, -3.653, -7.845], [3.153, -10.899, -7.327], [-0.007, -5.453, -7.328], [4.717, -13.612, -7.329], [1.589, -8.162, -7.315], [4.701, -8.163, -7.313], [3.147, -5.467, -7.314], [1.572, -2.724, -7.31], [3.149, -10.898, -5.422], [1.577, -8.169, -5.414], [-0.004, -5.45, -5.423], [4.713, -8.169, -5.413], [3.146, -5.454, -5.413], [1.572, -2.724, -5.412], [-0.001, 0.004, -5.423], [3.148, -3.634, -4.77], [0.001, -9.077, -4.77], [4.718, -11.804, -4.765], [3.145, -9.082, -4.765], [1.571, -6.355, -4.765], [-0.004, -3.633, -4.77], [4.72, -6.355, -4.764], [3.145, -3.632, -2.798], [0.0, -9.08, -2.798], [4.718, -11.804, -2.798], [3.145, -9.08, -2.798], [1.573, -6.356, -2.798], [0.0, -3.632, -2.798], [4.718, -6.356, -2.798], [3.145, -10.896, -2.226], [1.573, -8.172, -2.226], [0.0, -5.448, -2.226], [4.718, -8.172, -2.226], [3.145, -5.448, -2.226], [1.573, -2.724, -2.226], [0.0, 0.0, -2.226], [3.145, -10.896, -0.334], [1.573, -8.172, -0.334], [0.0, -5.448, -0.334], [4.718, -8.172, -0.334], [3.145, -5.448, -0.334], [1.573, -2.724, -0.334], [0.0, 0.0, -0.334], [3.145, -3.632, 0.334], [0.0, -9.08, 0.334], [4.718, -11.804, 0.334], [3.145, -9.08, 0.334], [1.573, -6.356, 0.334], [0.0, -3.632, 0.334], [4.718, -6.356, 0.334], [3.145, -3.632, 2.3], [0.0, -9.08, 2.3], [4.718, -11.804, 2.3], [3.145, -9.08, 2.3], [1.573, -6.356, 2.3], [0.0, -3.632, 2.3], [4.718, -6.356, 2.3], [3.145, -10.896, 2.872], [1.573, -8.172, 2.872], [0.0, -5.448, 2.872], [4.718, -8.172, 2.872], [3.145, -5.448, 2.872], [1.573, -2.724, 2.872], [0.0, 0.0, 2.872], [3.146, -10.897, 4.774], [1.571, -8.173, 4.778], [0.002, -5.452, 4.772], [4.716, -8.176, 4.777], [3.146, -5.448, 4.776], [1.574, -2.725, 4.789], [0.003, -0.001, 4.775], [3.153, -3.636, 5.428], [-0.001, -9.076, 5.427], [4.719, -11.803, 5.419], [3.142, -9.084, 5.422], [1.574, -6.356, 5.422], [-0.005, -3.641, 5.422], [4.72, -6.357, 5.417], [4.72, -11.804, 7.386], [4.725, -6.356, 7.384], [3.138, -9.085, 7.397], [1.577, -6.359, 7.396], [-0.01, -3.652, 7.399], [3.159, -3.639, 7.411], [-0.003, -9.073, 7.425], [1.567, -2.742, 7.912], [4.706, -8.169, 7.946], [6.272, -5.427, 7.958], [1.586, -8.161, 7.96], [-0.002, -5.476, 7.976], [3.153, -5.467, 7.962], [3.17, -10.896, 7.977], [4.681, -8.162, 9.826], [1.559, -2.747, 9.819], [0.004, -5.502, 9.878], [4.706, -13.586, 9.883], [1.568, -8.16, 9.898], [3.166, -5.487, 9.858], [3.2, -10.898, 9.887], [-0.021, -9.094, 10.28], [-0.033, -3.668, 10.432], [3.183, -3.647, 10.436], [3.133, -9.087, 10.569], [1.587, -6.339, 10.612], [4.739, -6.372, 10.581], [4.743, -11.807, 10.728], [-0.678, -3.566, 12.738], [2.806, -3.806, 12.766], [3.164, -9.225, 13.062], [5.348, -6.632, 13.009], [1.826, -5.948, 13.103], [-1.358, -6.492, 13.418], [3.395, -7.22, 14.526], [-0.566, -8.642, 14.391], [2.69, -11.334, 14.563], [0.204, -4.656, 14.631], [1.808, -2.706, 15.05], [4.925, -8.664, 15.972], [1.38, -7.952, 15.867], [3.908, -5.221, 15.939], [6.165, -5.631, 16.699], [3.49, -10.424, 16.722], [0.69, -5.814, 16.728], [1.854, -2.754, 17.526], [-0.506, -2.269, 18.11], [1.843, -9.115, 18.085], [2.635, -5.016, 18.104], [-1.296, -6.364, 18.122], [3.413, -7.288, 18.661], [0.234, -7.783, 19.483], [4.582, -4.28, 19.48], [-0.843, -4.331, 19.498], [1.383, -4.756, 20.292], [0.334, -1.33, 20.288], [2.252, -10.309, 20.276], [3.423, -7.283, 21.099], [1.074, -6.833, 21.662], [4.981, -5.476, 21.668], [4.197, -9.537, 21.672], [1.85, -2.742, 21.691], [-1.297, -6.376, 22.179]]}}, {"contact_face": "(111)", "contact_strains_percent": [-2.4, -2.4], "area_angstrom2": 60.0, "formula": "Al28As32Ga35N63Pd16", "electron_barrier_eV": 0.88, "hole_barrier_eV": 3.31, "interface_energy_J_per_m2": 1.87, "rough_electron_barrier_at_the_opposite_face_eV": 3.02, "k_mesh": [4, 4, 1], "largest_force_eV_per_angstrom": 0.073, "relaxation_settled": true, "thickest_mixed_layer_angstrom": 0.0, "contact_atoms": 48, "contact_atoms_over_3.6_angstrom_from_the_semiconductors": 33, "structure_from_the_learned_potential": {"lattice_angstrom": [[-1.573, 8.172, 0.0], [-6.291, -5.448, 0.0], [-0.097, -3.645, 38.18]], "species": ["As", "As", "As", "As", "As", "As", "Pd", "Pd", "Pd", "As", "Pd", "As", "N", "N", "N", "N", "N", "N", "N", "Ga", "Ga", "Ga", "Ga", "Ga", "Ga", "Ga", "N", "N", "N", "N", "N", "N", "N", "Al", "Al", "Al", "Al", "Al", "Al", "Al", "N", "N", "N", "N", "N", "N", "N", "Ga", "Ga", "Ga", "Ga", "Ga", "Ga", "Ga", "N", "N", "N", "N", "N", "N", "N", "Al", "Al", "Al", "Al", "Al", "Al", "Al", "N", "N", "N", "N", "N", "N", "N", "Ga", "Ga", "Ga", "Ga", "Ga", "Ga", "Ga", "N", "N", "N", "N", "N", "N", "N", "Al", "Al", "Al", "Al", "Al", "Al", "Al", "N", "N", "N", "N", "N", "N", "N", "Ga", "Ga", "Ga", "Ga", "Ga", "Ga", "Ga", "N", "N", "N", "N", "N", "N", "N", "Al", "Al", "Al", "Al", "Al", "Al", "Al", "N", "N", "N", "N", "N", "N", "Ga", "N", "Ga", "Ga", "Ga", "Ga", "Ga", "Ga", "As", "As", "As", "As", "As", "As", "Pd", "Pd", "Pd", "Pd", "As", "As", "As", "As", "As", "As", "As", "As", "As", "Pd", "Pd", "Pd", "Pd", "As", "As", "As", "As", "As", "As", "As", "As", "Pd", "Pd", "Pd", "Pd", "As"], "cartesian_positions_angstrom": [[-2.842, -1.561, -14.899], [-5.778, 3.439, -14.813], [-6.618, -1.926, -14.784], [-0.132, 0.285, -13.958], [-5.72, 0.176, -13.914], [-3.079, 1.747, -13.217], [-3.49, -0.65, -12.716], [-0.807, 2.357, -12.686], [-4.862, 3.313, -12.558], [-3.275, 5.493, -12.362], [-7.186, 1.364, -12.35], [-4.654, -2.808, -12.192], [-1.506, 2.697, -10.584], [-3.173, -0.041, -10.569], [-6.335, 0.076, -10.545], [-3.175, 5.446, -10.485], [-7.842, 2.651, -10.506], [-4.7, 2.782, -10.469], [-4.707, -2.716, -10.343], [-3.121, 1.808, -9.992], [-1.513, 4.508, -9.925], [-4.768, -0.81, -9.878], [-1.584, -0.86, -9.874], [-6.319, -3.719, -9.853], [-6.259, 1.838, -9.806], [-4.697, 4.515, -9.728], [-3.14, 1.809, -7.947], [-1.582, 4.533, -7.928], [-4.734, -0.9, -7.898], [-1.577, -0.912, -7.897], [-6.291, -3.645, -7.887], [-6.277, 1.822, -7.846], [-4.711, 4.547, -7.82], [-1.583, 2.716, -7.348], [-3.151, 0.006, -7.343], [-6.303, -0.002, -7.325], [-1.573, 8.166, -7.313], [-4.696, 2.707, -7.305], [-4.732, -2.712, -7.314], [-3.128, 5.455, -7.307], [-4.722, -2.72, -5.42], [-6.298, -0.004, -5.426], [-3.148, 0.002, -5.436], [-4.711, 2.72, -5.412], [-0.004, 0.0, -5.418], [-1.576, 2.724, -5.44], [-3.139, 5.452, -5.417], [-6.295, -3.63, -4.765], [-1.573, 4.535, -4.76], [-4.72, -0.904, -4.764], [-6.292, 1.814, -4.764], [-1.577, -0.904, -4.761], [-3.14, 1.813, -4.761], [-4.718, 4.541, -4.765], [-6.291, -3.632, -2.798], [-1.573, 4.54, -2.798], [-4.718, -0.908, -2.798], [-6.291, 1.816, -2.798], [-1.573, -0.908, -2.798], [-3.145, 1.816, -2.798], [-4.718, 4.54, -2.798], [-4.718, -2.724, -2.226], [-6.291, 0.0, -2.226], [-3.145, 0.0, -2.226], [-4.718, 2.724, -2.226], [0.0, 0.0, -2.226], [-1.573, 2.724, -2.226], [-3.145, 5.448, -2.226], [-4.718, -2.724, -0.334], [-6.291, 0.0, -0.334], [-3.145, 0.0, -0.334], [-4.718, 2.724, -0.334], [0.0, 0.0, -0.334], [-1.573, 2.724, -0.334], [-3.145, 5.448, -0.334], [-6.291, -3.632, 0.334], [-1.573, 4.54, 0.334], [-4.718, -0.908, 0.334], [-6.291, 1.816, 0.334], [-1.573, -0.908, 0.334], [-3.145, 1.816, 0.334], [-4.718, 4.54, 0.334], [-6.291, -3.632, 2.3], [-1.573, 4.54, 2.3], [-4.718, -0.908, 2.3], [-6.291, 1.816, 2.3], [-1.573, -0.908, 2.3], [-3.145, 1.816, 2.3], [-4.718, 4.54, 2.3], [-4.718, -2.724, 2.872], [-6.291, 0.0, 2.872], [-3.145, 0.0, 2.872], [-4.718, 2.724, 2.872], [0.0, 0.0, 2.872], [-1.573, 2.724, 2.872], [-3.145, 5.448, 2.872], [-4.72, -2.723, 4.775], [-6.295, 0.002, 4.786], [-3.145, 0.001, 4.775], [-4.716, 2.722, 4.786], [0.001, 0.004, 4.786], [-1.574, 2.725, 4.766], [-3.145, 5.448, 4.775], [-6.297, -3.62, 5.419], [-1.579, 4.531, 5.418], [-4.716, -0.908, 5.414], [-6.291, 1.818, 5.42], [-1.575, -0.909, 5.414], [-3.134, 1.816, 5.419], [-4.719, 4.544, 5.414], [-6.303, -3.61, 7.4], [-1.576, -0.906, 7.399], [-3.121, 1.817, 7.4], [-4.716, -0.912, 7.399], [-4.714, 4.544, 7.398], [-1.583, 4.521, 7.398], [-6.29, 1.816, 7.453], [-0.026, 0.036, 7.914], [-4.674, 2.732, 7.913], [-4.721, -2.73, 7.943], [-3.149, 0.008, 7.943], [-6.306, -0.04, 7.914], [-3.137, 5.449, 7.942], [-1.573, 2.726, 8.015], [-4.725, -2.735, 9.85], [-3.155, 0.015, 9.85], [-0.008, 0.049, 9.843], [-3.131, 5.452, 9.85], [-4.675, 2.708, 9.842], [-6.329, -0.028, 9.841], [-6.292, 1.817, 10.081], [-1.574, 2.726, 9.973], [-4.714, -0.908, 10.466], [-4.72, 4.548, 10.464], [-1.578, -0.909, 10.467], [-3.147, 1.79, 10.644], [-6.266, -3.615, 10.644], [-1.597, 4.557, 10.645], [-5.307, -1.087, 12.8], [-4.264, 4.114, 12.797], [-1.431, -0.304, 12.801], [-3.132, 1.418, 13.222], [-5.952, -3.423, 13.218], [-1.925, 4.732, 13.222], [-1.572, 2.727, 14.709], [-5.549, 4.069, 14.874], [-4.708, 0.046, 14.881], [-2.327, 6.785, 14.886], [-6.292, 1.816, 15.411], [-3.142, -1.818, 13.92], [-3.509, 3.451, 16.193], [-1.237, 0.687, 16.197], [-6.266, -1.412, 16.195], [-2.774, 5.593, 17.008], [-4.778, -3.121, 17.004], [-3.461, 0.249, 17.012], [-6.286, 1.818, 17.834], [-0.002, 0.913, 18.404], [-3.151, -1.822, 18.396], [-0.786, 4.986, 18.41], [-3.921, 2.276, 18.412], [-1.569, 2.724, 19.027], [-5.093, -1.08, 19.802], [-4.382, 4.307, 19.806], [-1.522, -0.53, 19.768], [-4.332, 1.064, 20.589], [-1.6, 5.952, 20.599], [-5.038, -4.3, 20.607], [-1.561, 2.685, 21.465], [-3.121, 4.526, 21.98], [-6.292, 1.839, 21.994], [-2.358, 0.432, 21.941], [-5.495, -2.281, 21.991], [-3.138, -1.825, 22.558]]}, "structure_relaxed_in_r2scan": {"lattice_angstrom": [[-1.573, 8.172, 0.0], [-6.291, -5.448, 0.0], [-0.105, -3.608, 38.156]], "species": ["As", "As", "As", "As", "As", "As", "Pd", "Pd", "Pd", "As", "Pd", "As", "N", "N", "N", "N", "N", "N", "N", "Ga", "Ga", "Ga", "Ga", "Ga", "Ga", "Ga", "N", "N", "N", "N", "N", "N", "N", "Al", "Al", "Al", "Al", "Al", "Al", "Al", "N", "N", "N", "N", "N", "N", "N", "Ga", "Ga", "Ga", "Ga", "Ga", "Ga", "Ga", "N", "N", "N", "N", "N", "N", "N", "Al", "Al", "Al", "Al", "Al", "Al", "Al", "N", "N", "N", "N", "N", "N", "N", "Ga", "Ga", "Ga", "Ga", "Ga", "Ga", "Ga", "N", "N", "N", "N", "N", "N", "N", "Al", "Al", "Al", "Al", "Al", "Al", "Al", "N", "N", "N", "N", "N", "N", "N", "Ga", "Ga", "Ga", "Ga", "Ga", "Ga", "Ga", "N", "N", "N", "N", "N", "N", "N", "Al", "Al", "Al", "Al", "Al", "Al", "Al", "N", "N", "N", "N", "N", "N", "Ga", "N", "Ga", "Ga", "Ga", "Ga", "Ga", "Ga", "As", "As", "As", "As", "As", "As", "Pd", "Pd", "Pd", "Pd", "As", "As", "As", "As", "As", "As", "As", "As", "As", "Pd", "Pd", "Pd", "Pd", "As", "As", "As", "As", "As", "As", "As", "As", "Pd", "Pd", "Pd", "Pd", "As"], "cartesian_positions_angstrom": [[-2.707, -1.766, -14.871], [-5.789, 3.381, -14.793], [-6.595, -1.947, -14.76], [-0.157, 0.232, -13.988], [-5.688, 0.149, -13.853], [-3.1, 1.661, -13.214], [-3.432, -0.734, -12.731], [-0.808, 2.263, -12.69], [-4.878, 3.254, -12.544], [-3.236, 5.445, -12.374], [-7.181, 1.38, -12.314], [-4.634, -2.857, -12.205], [-1.513, 2.7, -10.576], [-3.173, -0.033, -10.549], [-6.347, 0.084, -10.53], [-3.177, 5.451, -10.475], [-7.848, 2.658, -10.478], [-4.703, 2.786, -10.435], [-4.707, -2.72, -10.35], [-3.124, 1.812, -9.985], [-1.526, 4.511, -9.924], [-4.772, -0.81, -9.899], [-1.589, -0.863, -9.872], [-6.322, -3.708, -9.852], [-6.26, 1.848, -9.796], [-4.696, 4.527, -9.722], [-3.14, 1.815, -7.931], [-1.582, 4.538, -7.915], [-4.738, -0.897, -7.9], [-1.578, -0.907, -7.882], [-6.29, -3.641, -7.878], [-6.278, 1.827, -7.828], [-4.712, 4.552, -7.806], [-1.582, 2.72, -7.348], [-3.154, 0.008, -7.347], [-6.302, 0.002, -7.326], [-1.575, 8.169, -7.312], [-4.697, 2.714, -7.304], [-4.732, -2.708, -7.315], [-3.13, 5.46, -7.306], [-4.722, -2.718, -5.413], [-6.297, -0.003, -5.418], [-3.15, 0.002, -5.431], [-4.71, 2.723, -5.404], [-0.003, 0.003, -5.409], [-1.575, 2.726, -5.432], [-3.138, 5.453, -5.408], [-6.295, -3.628, -4.771], [-1.572, 4.536, -4.767], [-4.72, -0.902, -4.771], [-6.291, 1.816, -4.773], [-1.577, -0.902, -4.769], [-3.14, 1.814, -4.769], [-4.718, 4.544, -4.772], [-6.291, -3.632, -2.798], [-1.573, 4.54, -2.798], [-4.718, -0.908, -2.798], [-6.291, 1.816, -2.798], [-1.573, -0.908, -2.798], [-3.145, 1.816, -2.798], [-4.718, 4.54, -2.798], [-4.718, -2.724, -2.226], [-6.291, 0.0, -2.226], [-3.145, 0.0, -2.226], [-4.718, 2.724, -2.226], [0.0, 0.0, -2.226], [-1.573, 2.724, -2.226], [-3.145, 5.448, -2.226], [-4.718, -2.724, -0.334], [-6.291, 0.0, -0.334], [-3.145, 0.0, -0.334], [-4.718, 2.724, -0.334], [0.0, 0.0, -0.334], [-1.573, 2.724, -0.334], [-3.145, 5.448, -0.334], [-6.291, -3.632, 0.334], [-1.573, 4.54, 0.334], [-4.718, -0.908, 0.334], [-6.291, 1.816, 0.334], [-1.573, -0.908, 0.334], [-3.145, 1.816, 0.334], [-4.718, 4.54, 0.334], [-6.291, -3.632, 2.3], [-1.573, 4.54, 2.3], [-4.718, -0.908, 2.3], [-6.291, 1.816, 2.3], [-1.573, -0.908, 2.3], [-3.145, 1.816, 2.3], [-4.718, 4.54, 2.3], [-4.718, -2.724, 2.872], [-6.291, 0.0, 2.872], [-3.145, 0.0, 2.872], [-4.718, 2.724, 2.872], [0.0, 0.0, 2.872], [-1.573, 2.724, 2.872], [-3.145, 5.448, 2.872], [-4.716, -2.722, 4.771], [-6.292, 0.002, 4.779], [-3.143, 0.002, 4.77], [-4.716, 2.722, 4.779], [0.005, 0.004, 4.778], [-1.571, 2.726, 4.764], [-3.143, 5.449, 4.77], [-6.293, -3.622, 5.424], [-1.576, 4.534, 5.425], [-4.714, -0.907, 5.421], [-6.289, 1.817, 5.428], [-1.572, -0.907, 5.42], [-3.133, 1.817, 5.424], [-4.716, 4.543, 5.421], [-6.295, -3.612, 7.389], [-1.57, -0.901, 7.385], [-3.122, 1.818, 7.388], [-4.715, -0.907, 7.388], [-4.708, 4.544, 7.387], [-1.579, 4.529, 7.391], [-6.287, 1.819, 7.426], [-0.019, 0.034, 7.936], [-4.675, 2.731, 7.934], [-4.713, -2.727, 7.958], [-3.143, 0.007, 7.96], [-6.302, -0.032, 7.937], [-3.136, 5.457, 7.962], [-1.568, 2.728, 8.017], [-4.706, -2.728, 9.842], [-3.142, 0.01, 9.844], [0.001, 0.051, 9.848], [-3.132, 5.465, 9.847], [-4.67, 2.709, 9.845], [-6.321, -0.023, 9.854], [-6.285, 1.822, 10.15], [-1.567, 2.732, 9.936], [-4.698, -0.906, 10.497], [-4.708, 4.553, 10.508], [-1.573, -0.904, 10.53], [-3.125, 1.788, 10.655], [-6.26, -3.594, 10.648], [-1.608, 4.552, 10.648], [-5.214, -1.079, 12.845], [-4.296, 4.081, 12.836], [-1.365, -0.268, 12.857], [-3.124, 1.42, 13.174], [-5.981, -3.448, 13.168], [-1.942, 4.719, 13.185], [-1.567, 2.741, 14.683], [-5.565, 4.093, 14.936], [-4.717, 0.049, 14.958], [-2.341, 6.757, 14.933], [-6.311, 1.829, 15.425], [-3.148, -1.825, 13.965], [-3.519, 3.429, 16.215], [-1.213, 0.695, 16.222], [-6.303, -1.404, 16.228], [-2.81, 5.582, 17.045], [-4.793, -3.096, 17.046], [-3.439, 0.23, 17.038], [-6.305, 1.815, 17.866], [-0.011, 0.911, 18.443], [-3.166, -1.828, 18.439], [-0.804, 4.982, 18.436], [-3.934, 2.261, 18.423], [-1.586, 2.719, 19.036], [-5.118, -1.105, 19.825], [-4.397, 4.295, 19.83], [-1.536, -0.534, 19.794], [-4.372, 1.058, 20.577], [-1.619, 5.951, 20.611], [-5.045, -4.326, 20.639], [-1.57, 2.675, 21.473], [-3.132, 4.5, 21.962], [-6.295, 1.809, 21.992], [-2.386, 0.43, 21.962], [-5.505, -2.305, 22.016], [-3.136, -1.874, 22.541]]}}, {"contact_face": "(111)", "contact_strains_percent": [-2.4, -2.4], "area_angstrom2": 60.0, "formula": "Al28As27Ga35N63Pd12", "electron_barrier_eV": 1.14, "hole_barrier_eV": 3.04, "interface_energy_J_per_m2": 1.82, "rough_electron_barrier_at_the_opposite_face_eV": 2.1, "k_mesh": [4, 4, 1], "largest_force_eV_per_angstrom": 0.021, "relaxation_settled": true, "thickest_mixed_layer_angstrom": 0.0, "contact_atoms": 39, "contact_atoms_over_3.6_angstrom_from_the_semiconductors": 29, "structure_from_the_learned_potential": {"lattice_angstrom": [[-1.573, 8.172, 0.0], [-6.291, -5.448, 0.0], [-2.902, -2.054, 35.695]], "species": ["As", "Pd", "Pd", "Pd", "As", "Pd", "As", "As", "As", "N", "N", "N", "N", "N", "N", "N", "Ga", "Ga", "Ga", "Ga", "Ga", "Ga", "Ga", "N", "N", "N", "N", "N", "N", "N", "Al", "Al", "Al", "Al", "Al", "Al", "Al", "N", "N", "N", "N", "N", "N", "N", "Ga", "Ga", "Ga", "Ga", "Ga", "Ga", "Ga", "N", "N", "N", "N", "N", "N", "N", "Al", "Al", "Al", "Al", "Al", "Al", "Al", "N", "N", "N", "N", "N", "N", "N", "Ga", "Ga", "Ga", "Ga", "Ga", "Ga", "Ga", "N", "N", "N", "N", "N", "N", "N", "Al", "Al", "Al", "Al", "Al", "Al", "Al", "N", "N", "N", "N", "N", "N", "N", "Ga", "Ga", "Ga", "Ga", "Ga", "Ga", "Ga", "N", "N", "N", "N", "N", "N", "N", "Al", "Al", "Al", "Al", "Al", "Al", "Al", "N", "N", "N", "N", "N", "N", "N", "Ga", "Ga", "Ga", "Ga", "Ga", "Ga", "Ga", "As", "As", "As", "As", "As", "Pd", "Pd", "Pd", "Pd", "As", "As", "As", "As", "As", "As", "As", "As", "As", "Pd", "Pd", "Pd", "Pd", "As", "As", "As", "As", "As", "As", "As", "As"], "cartesian_positions_angstrom": [[-5.121, 2.69, -14.087], [-1.069, 5.441, -13.997], [-0.081, 1.18, -13.882], [-3.299, -1.578, -13.798], [-3.138, 5.282, -12.526], [-3.324, 2.781, -12.489], [-5.072, -2.61, -12.39], [-3.461, 0.326, -12.284], [-5.882, -0.274, -12.204], [-3.141, 5.472, -10.608], [-4.731, -2.729, -10.521], [-4.648, 2.706, -10.53], [-7.846, 2.726, -10.564], [-3.177, -0.011, -10.453], [-1.636, 2.721, -10.534], [-6.255, -0.043, -10.412], [-6.284, 1.9, -9.942], [-4.711, 4.487, -9.906], [-1.489, -0.878, -9.921], [-6.384, -3.687, -9.924], [-1.598, 4.478, -9.862], [-3.135, 1.854, -9.752], [-4.686, -0.961, -9.704], [-4.719, 4.547, -7.937], [-1.585, -0.915, -7.936], [-6.279, 1.815, -7.931], [-1.582, 4.553, -7.91], [-6.293, -3.621, -7.92], [-4.713, -0.921, -7.823], [-3.14, 1.802, -7.831], [-7.859, 2.724, -7.362], [-4.727, 2.722, -7.32], [-1.56, 2.729, -7.309], [-3.154, 5.456, -7.329], [-6.305, 0.023, -7.314], [-4.726, -2.754, -7.302], [-3.124, -0.008, -7.278], [-4.719, -2.733, -5.421], [-6.295, 0.004, -5.428], [-3.141, -0.004, -5.405], [-4.723, 2.73, -5.43], [-0.004, -0.002, -5.454], [-1.569, 2.73, -5.422], [-3.149, 5.448, -5.439], [-6.294, -3.64, -4.758], [-1.575, 4.544, -4.757], [-4.723, -0.911, -4.757], [-6.296, 1.822, -4.762], [-1.565, -0.91, -4.756], [-3.146, 1.821, -4.759], [-4.716, 4.541, -4.754], [-6.291, -3.632, -2.798], [-1.573, 4.54, -2.798], [-4.718, -0.908, -2.798], [-6.291, 1.816, -2.798], [-1.573, -0.908, -2.798], [-3.145, 1.816, -2.798], [-4.718, 4.54, -2.798], [-4.718, -2.724, -2.226], [-6.291, 0.0, -2.226], [-3.145, 0.0, -2.226], [-4.718, 2.724, -2.226], [0.0, 0.0, -2.226], [-1.573, 2.724, -2.226], [-3.145, 5.448, -2.226], [-4.718, -2.724, -0.334], [-6.291, 0.0, -0.334], [-3.145, 0.0, -0.334], [-4.718, 2.724, -0.334], [0.0, 0.0, -0.334], [-1.573, 2.724, -0.334], [-3.145, 5.448, -0.334], [-6.291, -3.632, 0.334], [-1.573, 4.54, 0.334], [-4.718, -0.908, 0.334], [-6.291, 1.816, 0.334], [-1.573, -0.908, 0.334], [-3.145, 1.816, 0.334], [-4.718, 4.54, 0.334], [-6.291, -3.632, 2.3], [-1.573, 4.54, 2.3], [-4.718, -0.908, 2.3], [-6.291, 1.816, 2.3], [-1.573, -0.908, 2.3], [-3.145, 1.816, 2.3], [-4.718, 4.54, 2.3], [-4.718, -2.724, 2.872], [-6.291, 0.0, 2.872], [-3.145, 0.0, 2.872], [-4.718, 2.724, 2.872], [0.0, 0.0, 2.872], [-1.573, 2.724, 2.872], [-3.145, 5.448, 2.872], [-4.716, -2.724, 4.776], [-6.289, 0.001, 4.773], [-3.14, -0.005, 4.776], [-4.723, 2.726, 4.773], [-0.008, -0.003, 4.779], [-1.574, 2.726, 4.772], [-3.146, 5.451, 4.783], [-6.291, -3.631, 5.411], [-1.571, 4.542, 5.416], [-4.716, -0.906, 5.417], [-6.296, 1.817, 5.418], [-1.573, -0.91, 5.435], [-3.149, 1.815, 5.406], [-4.718, 4.54, 5.424], [-3.153, 1.808, 7.374], [-4.71, -0.902, 7.396], [-6.303, 1.819, 7.396], [-6.29, -3.627, 7.388], [-4.714, 4.536, 7.416], [-1.567, 4.54, 7.394], [-1.566, -0.91, 7.464], [-3.133, 5.422, 7.953], [-1.585, 2.717, 7.92], [-7.846, 2.75, 7.955], [-4.722, -2.715, 7.937], [-6.284, 0.002, 7.946], [-3.156, 0.016, 7.951], [-4.721, 2.705, 7.938], [-4.737, 2.679, 9.837], [-1.618, 2.711, 9.795], [-4.728, -2.706, 9.84], [-3.128, 0.026, 9.902], [-6.258, 0.001, 9.842], [-7.86, 2.778, 9.92], [-3.126, 5.408, 9.927], [-1.56, -0.921, 10.308], [-1.506, 4.506, 10.543], [-4.764, 4.506, 10.457], [-6.327, -3.545, 10.552], [-4.687, -0.905, 10.554], [-6.306, 1.783, 10.548], [-3.15, 1.852, 10.576], [-5.19, 3.817, 12.751], [-6.75, -1.954, 12.546], [-4.553, -1.064, 13.074], [-6.685, 1.864, 13.022], [-3.318, 2.307, 13.102], [-4.849, 0.934, 14.527], [-1.71, 3.673, 14.635], [-0.797, -0.344, 14.607], [-3.924, -3.018, 14.69], [-6.32, -3.555, 15.201], [-3.136, 5.662, 13.829], [-5.15, 3.025, 16.006], [-6.44, -0.34, 15.979], [-2.827, 0.292, 15.939], [-2.931, 3.492, 16.769], [-3.585, -1.822, 16.807], [-1.625, 6.838, 16.784], [-6.364, -3.517, 17.623], [-2.458, 1.487, 18.173], [-6.37, 2.798, 18.203], [-3.239, 5.536, 18.163], [-5.558, -1.245, 18.242], [-4.817, 0.996, 18.888], [-2.038, -0.563, 19.518], [-4.833, 4.242, 19.574], [-1.329, 4.763, 19.544], [-7.686, 2.66, 20.298], [-1.975, 2.628, 20.398], [-4.647, -2.201, 20.471], [-4.552, 0.952, 21.421]]}, "structure_relaxed_in_r2scan": {"lattice_angstrom": [[-1.573, 8.172, 0.0], [-6.291, -5.448, 0.0], [-2.929, -2.098, 35.766]], "species": ["As", "Pd", "Pd", "Pd", "As", "Pd", "As", "As", "As", "N", "N", "N", "N", "N", "N", "N", "Ga", "Ga", "Ga", "Ga", "Ga", "Ga", "Ga", "N", "N", "N", "N", "N", "N", "N", "Al", "Al", "Al", "Al", "Al", "Al", "Al", "N", "N", "N", "N", "N", "N", "N", "Ga", "Ga", "Ga", "Ga", "Ga", "Ga", "Ga", "N", "N", "N", "N", "N", "N", "N", "Al", "Al", "Al", "Al", "Al", "Al", "Al", "N", "N", "N", "N", "N", "N", "N", "Ga", "Ga", "Ga", "Ga", "Ga", "Ga", "Ga", "N", "N", "N", "N", "N", "N", "N", "Al", "Al", "Al", "Al", "Al", "Al", "Al", "N", "N", "N", "N", "N", "N", "N", "Ga", "Ga", "Ga", "Ga", "Ga", "Ga", "Ga", "N", "N", "N", "N", "N", "N", "N", "Al", "Al", "Al", "Al", "Al", "Al", "Al", "N", "N", "N", "N", "N", "N", "N", "Ga", "Ga", "Ga", "Ga", "Ga", "Ga", "Ga", "As", "As", "As", "As", "As", "Pd", "Pd", "Pd", "Pd", "As", "As", "As", "As", "As", "As", "As", "As", "As", "Pd", "Pd", "Pd", "Pd", "As", "As", "As", "As", "As", "As", "As", "As"], "cartesian_positions_angstrom": [[-4.978, 2.741, -14.153], [-1.03, 5.473, -14.042], [-0.056, 1.168, -14.005], [-3.287, -1.58, -13.819], [-3.116, 5.298, -12.535], [-3.236, 2.783, -12.488], [-5.059, -2.606, -12.398], [-3.438, 0.308, -12.287], [-5.861, -0.249, -12.224], [-3.141, 5.466, -10.6], [-4.731, -2.724, -10.512], [-4.656, 2.709, -10.5], [-7.853, 2.722, -10.511], [-3.176, -0.01, -10.44], [-1.644, 2.727, -10.52], [-6.249, -0.045, -10.418], [-6.282, 1.895, -9.94], [-4.714, 4.49, -9.912], [-1.503, -0.885, -9.917], [-6.385, -3.679, -9.933], [-1.597, 4.487, -9.869], [-3.144, 1.852, -9.757], [-4.689, -0.959, -9.706], [-4.72, 4.548, -7.922], [-1.59, -0.917, -7.917], [-6.28, 1.81, -7.91], [-1.582, 4.554, -7.9], [-6.294, -3.616, -7.908], [-4.714, -0.919, -7.813], [-3.14, 1.802, -7.817], [-7.862, 2.724, -7.374], [-4.727, 2.722, -7.327], [-1.561, 2.73, -7.314], [-3.156, 5.455, -7.327], [-6.305, 0.02, -7.311], [-4.726, -2.752, -7.302], [-3.127, -0.008, -7.277], [-4.718, -2.733, -5.412], [-6.294, 0.002, -5.416], [-3.142, -0.005, -5.395], [-4.722, 2.729, -5.423], [-0.004, -0.002, -5.449], [-1.569, 2.73, -5.416], [-3.148, 5.447, -5.427], [-6.294, -3.641, -4.767], [-1.575, 4.542, -4.762], [-4.722, -0.912, -4.761], [-6.296, 1.822, -4.77], [-1.564, -0.91, -4.763], [-3.147, 1.821, -4.766], [-4.716, 4.539, -4.759], [-6.291, -3.632, -2.798], [-1.573, 4.54, -2.798], [-4.718, -0.908, -2.798], [-6.291, 1.816, -2.798], [-1.573, -0.908, -2.798], [-3.145, 1.816, -2.798], [-4.718, 4.54, -2.798], [-4.718, -2.724, -2.226], [-6.291, 0.0, -2.226], [-3.145, 0.0, -2.226], [-4.718, 2.724, -2.226], [0.0, 0.0, -2.226], [-1.573, 2.724, -2.226], [-3.145, 5.448, -2.226], [-4.718, -2.724, -0.334], [-6.291, 0.0, -0.334], [-3.145, 0.0, -0.334], [-4.718, 2.724, -0.334], [0.0, 0.0, -0.334], [-1.573, 2.724, -0.334], [-3.145, 5.448, -0.334], [-6.291, -3.632, 0.334], [-1.573, 4.54, 0.334], [-4.718, -0.908, 0.334], [-6.291, 1.816, 0.334], [-1.573, -0.908, 0.334], [-3.145, 1.816, 0.334], [-4.718, 4.54, 0.334], [-6.291, -3.632, 2.3], [-1.573, 4.54, 2.3], [-4.718, -0.908, 2.3], [-6.291, 1.816, 2.3], [-1.573, -0.908, 2.3], [-3.145, 1.816, 2.3], [-4.718, 4.54, 2.3], [-4.718, -2.724, 2.872], [-6.291, 0.0, 2.872], [-3.145, 0.0, 2.872], [-4.718, 2.724, 2.872], [0.0, 0.0, 2.872], [-1.573, 2.724, 2.872], [-3.145, 5.448, 2.872], [-4.717, -2.723, 4.77], [-6.29, 0.003, 4.768], [-3.14, -0.004, 4.769], [-4.724, 2.727, 4.768], [-0.008, -0.001, 4.771], [-1.575, 2.727, 4.767], [-3.147, 5.453, 4.775], [-6.292, -3.632, 5.419], [-1.573, 4.544, 5.422], [-4.716, -0.904, 5.422], [-6.298, 1.819, 5.426], [-1.572, -0.908, 5.443], [-3.151, 1.814, 5.412], [-4.718, 4.541, 5.431], [-3.159, 1.811, 7.365], [-4.712, -0.897, 7.384], [-6.308, 1.823, 7.389], [-6.292, -3.626, 7.38], [-4.717, 4.54, 7.404], [-1.572, 4.544, 7.385], [-1.57, -0.908, 7.44], [-3.138, 5.428, 7.973], [-1.59, 2.719, 7.933], [-7.855, 2.751, 7.98], [-4.727, -2.71, 7.952], [-6.286, 0.004, 7.959], [-3.155, 0.018, 7.968], [-4.727, 2.708, 7.956], [-4.744, 2.681, 9.834], [-1.623, 2.714, 9.789], [-4.731, -2.697, 9.835], [-3.127, 0.028, 9.893], [-6.26, 0.002, 9.838], [-7.866, 2.78, 9.923], [-3.132, 5.415, 9.923], [-1.563, -0.916, 10.372], [-1.508, 4.507, 10.56], [-4.772, 4.507, 10.484], [-6.331, -3.533, 10.578], [-4.682, -0.899, 10.577], [-6.31, 1.78, 10.581], [-3.154, 1.857, 10.592], [-5.145, 3.847, 12.779], [-6.77, -1.937, 12.567], [-4.558, -1.07, 13.086], [-6.66, 1.901, 13.036], [-3.303, 2.275, 13.112], [-4.848, 0.929, 14.531], [-1.679, 3.658, 14.674], [-0.789, -0.35, 14.623], [-3.899, -3.017, 14.724], [-6.3, -3.56, 15.206], [-3.103, 5.628, 13.861], [-5.134, 3.02, 16.027], [-6.41, -0.355, 16.013], [-2.822, 0.302, 15.964], [-2.909, 3.491, 16.795], [-3.553, -1.824, 16.83], [-1.613, 6.814, 16.781], [-6.354, -3.531, 17.628], [-2.447, 1.476, 18.196], [-6.352, 2.789, 18.21], [-3.215, 5.528, 18.183], [-5.538, -1.272, 18.247], [-4.809, 0.984, 18.926], [-1.997, -0.58, 19.519], [-4.81, 4.243, 19.611], [-1.304, 4.745, 19.558], [-7.655, 2.647, 20.297], [-1.961, 2.608, 20.431], [-4.679, -2.241, 20.474], [-4.512, 0.929, 21.462]]}}], "notes_on_the_results": {"notes": ["the search could add or remove atoms at the chemical potentials given, as if from a reservoir, and the interface energy includes what that gained; had the two crystals been their only source, with pure elements left over or the alloy's proportions shifted, the same cells would give 1.89 J/m², or less if those elements reacted in turn"]}, "run_times": ["structure search with the learned potential PET-MAD, 3 runs (165 to 174 atoms): 629 to 971 s each on 16 vCPUs (AMD EPYC).", "r²SCAN relaxation in our DFT code, 3 runs (165 to 174 atoms): 374 to 694 s each on 16 vCPUs (Intel Xeon).", "r²SCAN single point in our DFT code (173 atoms): 1,372 s on 16 vCPUs (Intel Xeon).", "r²SCAN single point in our DFT code, 2 runs (165 to 174 atoms): 255 to 277 s each on 16 vCPUs (Intel Xeon)."]}